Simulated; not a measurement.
{"step": "SiH3N(CH3)2* → N(CH3)2* + SiH3*", "covered_by": "Br*, 10 in the cell, or 7.4 a nm²", "face": "Mo₃Si(110)", "about": "Part of a network of reactions for the thermal atomic layer deposition of Mo3Si on itself. The slab was cut from the crystal at rev-vdW-DF2's lattice (a = 4.891 Å), and is 6.7 Å thick, with its lowest 44% of atoms held and Si outermost. In rev-vdW-DF2 it had the lowest surface energy of 15 endings of 5 low-index faces that aren't polar, each in its smallest cell, at chemical potentials midway between those of the film's equilibria with its two neighbouring solids. In rev-vdW-DF2's tests of this slab with Cl, CO and an adatom, a finer k-mesh than the energies' moved an energy of adsorption by up to 0.008 eV (0.5%), a wider cell (where the site was the same) by 0.005 eV (0.3%), and more held layers by 0.05 eV (3.1%), where the percentages are of those energies' mean size.", "method": "Plane-wave PAW DFT in our DFT code. rev-vdW-DF2 made the structures and vibrations, from starts that learned potentials proposed, and r²SCAN+rVV10, optB88-vdW and RPBE are single points on those structures. optB88-vdW is close kin to rev-vdW-DF2, so their agreement shows little. RPBE has no dispersion, so it binds large fragments too weakly, to the slab and to each other. A star marks what is adsorbed. Energies are electronic, with no zero-point energy unless they say so. PET-MAD ran with D3 dispersion. The slab is Mo48Si24, with its lowest 32 atoms held, in a cell of 1.35 nm² by 25 Å, with a dipole correction. Its k-mesh is 2×2 shifted for structures and 3×3 shifted for energies, which are extrapolated from a Gaussian smearing of 0.2 eV. Each energy had a search for lower electronic states. rev-vdW-DF2's also tested for a magnet, and the other methods have spin only where it found one. In a bond or a structure the slab's atoms are marked (s) and the layer's (l), and z is from the slab's highest atom under the layer alone. Atoms count as bonded within 1.22 times the sum of their covalent radii plus 0.1 Å, and hollows of different stacking aren't told apart. Wavenumbers are with the slab held still, so by the reduced mass the stretch of a bond to one of its atoms is too low, by up to about half where that atom is much the lighter. The layer is held still too, so the stretch of a heavy atom's bond to one of its light atoms can be several times too low. The layer's copies are spectators, and whatever the equation names is added to them. Every structure has that same count, which stay whole on the slab but are arranged anew, and its energy is taken against the layer alone, as its own search arranged it, which needn't be the lowest way. What is added can squeeze the spectators into the rest of a small cell, which can cost more than on a wide face at this coverage. Only a metal atom that is added, bare or in a complex, may bond to spectators, and not if one of its ligands is their like. Any other bond to one counts as another species, and so as another step. Whether such a layer would form, or last at a process's temperature, isn't tested here. Each reactant and product is at its lowest found, in a cell of its own with the whole layer. But SiH3N(CH3)2* was sought by landing the free molecule, so a lower form may lie behind a barrier. A path may pass through such a form, and the values still count from the given one.", "the_layer_alone_in_rev-vdW-DF2": {"copies_by_their_bonds": {"Br to 1 Mo and 1 Si": 6, "Br to 1 Mo": 2, "Br to 1 Si": 2}}, "search": "The learned potential PET-MAD began 18 scans and 40 guesses with the bonds half made, tried tops in 112 further arrangements of the spectators, and refined the lowest. DFT tried 2 of its lowest paths, and a lower one may exist. Moves between sites, of the spectators too, are taken to be faster than the step.", "known_errors": ["Against 15 barriers of small molecules on Ru, Rh, Ir and NiAl, derived from measurements (three are those of functionals that match molecular beams, one of them RPBE), the mean absolute error was 0.41 eV (46% of the mean size) in rev-vdW-DF2, 0.50 (55%) in r²SCAN+rVV10, 0.35 (39%) in optB88-vdW and 0.16 (18%) in RPBE. On average rev-vdW-DF2 put the 7 from the gas 0.56 eV (77%) too low, the 5 splittings on the surface 0.29 eV (31%) too low and the 3 recombinations 0.28 eV (22%) too high. In rev-vdW-DF2, 29 differences between them of over 0.2 eV (0.87 on average) were 58% off, and 86% had the right sign. So rev-vdW-DF2 missed our pass mark (0.2 eV and 25%, with differences under 50% off and 85% right in sign). RPBE met it. Trends between faces are barely tested. No measured case had a halogen, a precursor or a large ligand, or was on Mo or a silicide.", "That check is of clean faces. Among spectators only two values were checked, water's binding among O on Ru and CO's barrier to burning among O on Rh (with 0.44 of a layer, against the measured 0.5), and the mean absolute error was 0.18 eV (20% of the mean size) in rev-vdW-DF2, 0.33 (37%) in r²SCAN+rVV10, 0.18 (21%) in optB88-vdW and 0.27 (30%) in RPBE. These are too few for a pass.", "A lower arrangement may exist. A fragment that is no step's reactant has seldom had such a start.", "Of 161 random states and tops on covered faces, a search twice as long from another seed found one lower by over 0.1 eV for 29 (18%), by 1.12 eV at most, and only a higher one for 25. It found one for 1 of the 2 that had none.", "In 14 random cases with no spin in the narrower cells, VASP's r²SCAN+rVV10 gave the saddles' heights over their two ends within 0.008 eV of this program's on average (1.0% of their mean size), and 0.04 eV at worst."], "outcome": "The top is a saddle that was converged on DFT's forces, with a negative curvature along its mode. DFT relaxations from its two sides gave the structures before and after it. Those could stop at 0.05 eV/Å, so either may be a shelf and no true minimum.", "top_above_the_reactants_eV": {"covered": {"rev-vdW-DF2": 3.2, "r²SCAN+rVV10": 3.29, "optB88-vdW": 3.63, "RPBE": 4.75, "range": "1.55 eV, 42% of their mean size (0.43 eV without RPBE)"}, "clean": {"rev-vdW-DF2": 1.54, "r²SCAN+rVV10": 1.66, "optB88-vdW": 1.52, "RPBE": 1.6}}, "top_above_the_free_molecule_eV": {"covered": {"rev-vdW-DF2": 2.78, "r²SCAN+rVV10": 2.85, "optB88-vdW": 3.07, "RPBE": 4.91, "range": "2.13 eV, 63% of their mean size (0.29 eV without RPBE)", "signs": "agree"}, "clean": {"rev-vdW-DF2": -0.73, "r²SCAN+rVV10": -0.8, "optB88-vdW": -0.57, "RPBE": 0.49}}, "rise_of_the_top_from_the_clean_face_eV": {"rev-vdW-DF2": 3.5, "r²SCAN+rVV10": 3.65, "optB88-vdW": 3.64, "RPBE": 4.42, "range": "0.92 eV, 24% of their mean size (0.15 eV without RPBE)", "signs": "agree"}, "entrance": {"about": "A rough estimate of what it costs to get through the layer. PET-MAD pressed the molecule through the layer onto the slab and lifted it off in several ways, and DFT relaxed only the highest point of the lowest one or two, with the height of its centre held and springs that keep its bonds from stretching far, which can raise it. A point whose layer then moved by over 0.8 Å is passed over, so the easiest way in may be lower. It lay 1.7 Å from the slab. That is no saddle, it includes any rearranging of the layer, and the factor has no entropy. In rev-vdW-DF2 it takes 1.4 eV/Å to hold it there, so it's on a steep slope, and the top lies elsewhere. The layer moved by up to 0.5 Å in that relaxation, so a point further in may lie higher.", "above_the_free_molecule_eV": {"rev-vdW-DF2": 0.72, "r²SCAN+rVV10": 0.63, "optB88-vdW": 0.74, "RPBE": 2.11, "range": "1.48 eV, 141% of their mean size (0.11 eV without RPBE)", "signs": "agree"}, "°C": [200, 300, 400], "log10_Boltzmann_factor": {"rev-vdW-DF2": [-7.6, -6.3, -5.4], "r²SCAN+rVV10": [-6.7, -5.6, -4.7], "optB88-vdW": [-7.9, -6.5, -5.6], "RPBE": [-22.4, -18.5, -15.8], "range": [15.7, 12.9, 11.1], "range_without_RPBE": [1.2, 0.9, 0.9]}}, "rates": {"about": "By transition-state theory, at kT/h over the highest in free energy of the top and the two sides, with no tunnelling, diffusion or count of equivalent paths. Where two fragments meet, a constant is per site, and is to be multiplied by both coverages. The adsorbate's atoms vibrate harmonically on a rigid slab, with imaginary modes and those under 50 cm⁻¹ raised to that, which understates the entropy of what is loosely bound. They leave out the layer's own vibrations and the entropy of its arrangements. The products apart have no energy here, so no rise to them is counted.", "°C": [200, 300, 400], "forward": {"rev-vdW-DF2_zero_point_change_to_the_top_eV": 0.04, "rev-vdW-DF2_prefactor_over_the_top_at_300_°C_per_s": "3.7e+09", "log10_rate_constant_per_s": {"rev-vdW-DF2": [-24.9, -18.9, -14.8], "r²SCAN+rVV10": [-25.8, -19.7, -15.4], "optB88-vdW": [-29.4, -22.7, -17.9], "RPBE": [-41.4, -32.6, -26.4], "range": [16.5, 13.7, 11.6], "range_without_RPBE": [4.5, 3.8, 3.1]}}, "from_the_gas": {"about": "Of an ideal gas that is trapped at every collision, and then either leaves or takes this step, on 15 sites a nm². It assumes a free way to where the path begins, which may be a ready hole in the layer, so the real chance may be orders of magnitude lower, as by the entrance's factor.", "collisions_per_site_and_s_at_10_Pa": [9300.0, 8500.0, 7800.0], "log10_chance_per_collision_if_the_way_in_is_free": {"rev-vdW-DF2": [-37.1, -31.8, -28.0], "r²SCAN+rVV10": [-37.9, -32.4, -28.5], "optB88-vdW": [-40.2, -34.3, -30.2], "RPBE": [-59.9, -50.6, -44.0], "range": [22.8, 18.8, 16.0], "range_without_RPBE": [3.1, 2.5, 2.2]}}}, "in_rev-vdW-DF2": {"apart": {"SiH3N(CH3)2*": "it lies clear of the slab", "SiH3*": "Si to 1 Mo and 1 Si; H to 1 Mo"}, "along_the_path": {"before": {"eV_against_the_top_on_the_structures_mesh": -0.88, "parting_N5–Si10_Å": 1.95, "bonded": "N to 1 Si; Si to 1 Mo; H to 1 Mo"}, "top": {"eV_against_the_top_on_the_structures_mesh": 0.0, "parting_N5–Si10_Å": 2.5, "bonded": "N to 1 Si; Si to 3 Mo and 2 Si; H to 1 Mo"}, "after": {"eV_against_the_top_on_the_structures_mesh": -0.01, "parting_N5–Si10_Å": 2.8, "bonded": "N to 1 Si; Si to 3 Mo and 2 Si; H to 1 Mo"}}, "at_the_top": {"bonds_to_the_slab_Å": {"N5–Si(s)": [1.81], "Si10–Mo(s)": [2.52, 3.0, 3.09], "Si10–Si(s)": [2.79, 2.9], "H12–Mo(s)": [1.78]}, "own_bonds_Å": {"C1–N5": 1.47, "N5–C6": 1.46, "Si10–H11": 1.48, "Si10–H12": 1.78, "Si10–H13": 1.49}, "bader_charge_e": -0.67, "bader_charges_e": {"C1": 0.3, "N5": -1.39, "C6": 0.33, "Si10": 1.67}, "work_function_eV": {"the_layer_alone": 5.41, "with_it": 5.0}, "wavenumbers_cm-1": "16i 132 142 173 197 242 251 281 294 368 389 487 546 575 744 879 921 949 1006 1026 1065 1103 1129 1209 1381 1409 1422 1429 1442 1457 1667 2163 2187 2896 2903 2945 2971 3042 3060", "to_the_nearest_spectators_Å": ["H11–Br(l) 2.48", "H3–Br(l) 2.55", "H3–Br(l) 2.79"], "structure_Å": "C1 0.00 0.00 2.81; H2 0.08 -0.75 3.61; H3 -0.97 -0.15 2.33; H4 0.04 1.00 3.28; N5 1.10 -0.18 1.86; C6 2.27 -0.66 2.59; H7 2.53 0.07 3.39; H8 3.14 -0.78 1.95; H9 2.04 -1.61 3.09; Si10 2.23 1.90 1.06; H11 1.07 2.34 1.87; H12 3.10 3.44 1.03; H13 3.25 1.37 2.00; Si(s) 0.71 -0.23 0.09; Mo(s) 2.71 0.62 -1.61; Mo(s) 0.74 2.08 -1.63; Mo(s) 3.15 3.39 -0.74; Si(s) 4.78 1.39 -0.24; Br(l) 0.47 4.71 2.28; Br(l) -2.32 1.94 1.77; Br(l) -3.42 -1.48 2.32"}}, "notes": ["SiH3N(CH3)2* is bound differently on the clean face (N to 1 Si; Si to 2 Mo and 2 Si; H to 1 Mo (×2)), so the two faces' values are of unlike states.", "In RPBE the reactant lies above the free molecule at this structure, so barriers and rates from that state mean little there."], "doubts": ["Some of these results are doubtful; see the notes after them."], "notes_on_the_results": {"doubts": ["In rev-vdW-DF2 1 of 5 starts of SiH3* didn't stay as they were. The lowest of those bonded to a spectator, or changed or pushed off one, 0.59 eV below the given state, which may be short-lived."]}, "run_times": ["a search for a fragment's layers with the learned potential PET-MAD (92 atoms): 2,892 s on 16 vCPUs (AMD EPYC).", "anneals by molecular dynamics, and relaxations with a learned potential, and not DFT (82 atoms): 86 s on one shared H100.", "relaxations with a learned potential, and not DFT (82 atoms): 2 s on one shared H100.", "rev-vdW-DF2 relaxation of a slab in our DFT code, 5 runs (82 atoms): 75 to 224 s each on 16 vCPUs (AMD EPYC, Intel Xeon).", "rev-vdW-DF2 single point on a slab in our DFT code, with a search for lower electronic states, 4 runs (82 to 95 atoms): 21 to 378 s each on 16 vCPUs (AMD EPYC).", "a search for a fragment's poses with the learned potential PET-MAD (85 atoms): 787 s on 16 vCPUs (AMD EPYC).", "a search for a step's saddles with the learned potential PET-MAD, 2 runs (85 to 95 atoms): 1,164 to 2,169 s each on 16 vCPUs (AMD EPYC, Intel Xeon).", "a search for a fragment's poses among spectators with the learned potential PET-MAD (95 atoms): 844 s on 16 vCPUs (AMD EPYC).", "rev-vdW-DF2 search for a saddle and its ends in our DFT code, with the learned potential PET-MAD choosing the steps (95 atoms): 554 s on 16 vCPUs (AMD EPYC).", "r²SCAN+rVV10 single point on a slab in our DFT code, with a search for lower electronic states, 2 runs (82 to 95 atoms): 125 to 257 s each on 16 vCPUs (AMD EPYC).", "optB88-vdW single point on a slab in our DFT code, with a search for lower electronic states, 2 runs (82 to 95 atoms): 44 to 64 s each on 16 vCPUs (AMD EPYC).", "RPBE single point on a slab in our DFT code, with a search for lower electronic states, 2 runs (82 to 95 atoms): 56 to 86 s each on 16 vCPUs (AMD EPYC, Intel Xeon).", "rev-vdW-DF2 force constants of an adsorbate by finite differences in our DFT code, 3 runs (95 atoms): 395 to 1,140 s each on 16 vCPUs (AMD EPYC, Intel Xeon)."]}